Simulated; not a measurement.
{"formula": "CeB6", "space_group": "Pm-3m", "property": "the elastic constants, and the bulk, shear and Young's moduli", "method": {"name": "small strains, starting from the crystal as relaxed in BLYP", "program": "our DFT code", "run_in": "BLYP", "as_run": ["Our DFT code strained the relaxed crystal, in BLYP."], "in_general": "The cell is strained slightly along each independent direction, its atoms are relaxed, and the elastic constants are read from the stresses, in the ground state's own method and magnetic order. The moduli are Hill's means for a dense polycrystal at 0 K. They say how a perfect crystal gives at first, and nothing of when it yields or breaks. Our DFT code, VASP or ABINIT gives the forces and stresses, and our own scripts fit the constants to them. Outside our DFT code they also relax the atoms, and they correct VASP's stress for its cutoff."}, "notes": ["Our DFT code strained the relaxed crystal, in BLYP."], "values": {"bulk_modulus_in_GPa": 159, "shear_modulus_in_GPa": 119, "Young's_modulus_in_GPa": 285}, "structure": {"cell": {"a": 4.155}, "sites": [["Ce", "1a", 0, 0, 0], ["B", "6f", 0.1991, 0.5, 0.5]], "relaxed_in": "BLYP", "starting_structure": "a measured one from the Crystallography Open Database"}, "notes_on_the_results": {"notes": ["Elastic constants in GPa (atoms relaxed under strains of about 2%, averaged over magnetic domains): C₁₁ = 451, C₁₂ = 13.8, C₄₄ = 76.8.", "A polycrystal, by Hill's mean: bulk modulus 159 GPa, shear modulus 119 GPa, Young's modulus 285 GPa, Poisson's ratio 0.20."]}, "run_times": {"this_calculation": ["Our DFT code, BLYP relaxation in a fixed cell for the elastic constants, 5 runs (14 atoms, 2,048 k-points, spin-polarised): from 24 s (3 steps) to 3.4 min (6 steps) on 16 vCPUs, summing to 9.3 min."]}}